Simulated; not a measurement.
{"formula": "MoIrSi", "space_group": "Pnma", "property": "Mössbauer parameters", "of": {"nucleus": "193Ir"}, "method": {"name": "r²SCAN", "program": "dft", "known_error": "These runs use the DFT code's usual PAW data, as the ground state did."}, "notes": ["The hyperfine field rests on the calculated magnetic order, leaves out its orbital and dipolar parts, which can be as large, and isn't given as a value. It has hardly been tested at this nucleus, and may be several times off.", "Spin–orbit coupling is left out, which can move the gradients at and beside Ir. In our tests it moved some heavy elements' by next to nothing, and Bi's in Bi₂Se₃ by over half.", "The gradients are those of the magnetic state, whose order, uneven filling of the orbitals or slight distortion can give a site a gradient or an asymmetry that the structure's symmetry forbids.", "The remaining notes are on the crystal's structure and ground state.", "r²SCAN can give a metal moments that are too large, or that the real one lacks, and can choose the wrong order."], "values": {"sites": {"Ir": {"isomer_shift_mm_per_s": 0.18, "quadrupole_splitting_mm_per_s": -0.21, "Vzz_1e21_V_per_m2": -1.29, "asymmetry": 0.58, "Vzz_axis": "at 60° to its shortest bond (to Si)", "contact_hyperfine_field_T": null}}}, "structure": {"cell": {"a": 6.226, "b": 3.848, "c": 7.099}, "sites": [["Mo", "4c", 0.0267, 0.25, 0.1699], ["Ir", "4c", 0.1455, 0.25, 0.5636], ["Si", "4c", 0.262, 0.25, 0.8785]], "relaxed_in": "r²SCAN", "starting_structure": "a calculated one from the Open Quantum Materials Database"}, "ground_state": {"method": "r²SCAN", "program": "dft", "energy_above_hull_meV_per_atom": 0, "magnetic_order": "antiferromagnetic"}, "notes_on_the_results": {"notes": ["The parameters are for atoms at rest. Velocities are for the γ ray of 73 keV. The splitting has the sign of eQVzz, for the ground level's tabulated quadrupole moment Q of +751 mb (Stone, IAEA, INDC(NDS)-0833, 2021).", "At Ir the calculation gives a contact hyperfine field of size 1.5 T.", "By Löwdin's projections in the DFT code, Ir's d orbitals hold 8.03 electrons, and dxy + dx²−y² − (dxz + dyz)/2 − dz² is +0.01, with z along the axis of Vzz. These counts move charge from anions to cations, so they compare only between sites with like neighbours, and to about 0.03 electron. A positive imbalance makes Vzz more positive, but uneven p orbitals, which aren't counted, often outweigh it.", "The isomer shift is against Ir metal, from the density at the nucleus by a straight line that is fitted to the measured shifts of 7 sites. So few sites make the known error itself unsure, and five of them are complex ions, which we calculated in salts of our own choice."]}, "run_times": {"this_property": ["r²SCAN single point with electric field gradients (12 atoms, 1,092 k-points, spin-polarised): 2.3 min on 16 vCPUs (Intel Xeon).", "r²SCAN single point with electric field gradients on a coarser k-mesh as a check (12 atoms, 540 k-points, spin-polarised): 1.9 min on 4 vCPUs (Intel Xeon).", "r²SCAN single point (12 atoms, 540 k-points, spin-polarised): 55 s on 16 vCPUs (AMD EPYC).", "Together these used 58 vCPU-minutes."]}}